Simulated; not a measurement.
{"formula": "BeSiN2", "space_group": "Pna2_1", "property": "the elastic constants, and the bulk, shear and Young's moduli, in a hybrid", "method": {"name": "small strains in a hybrid, starting from the crystal as relaxed in r²SCANh", "program": "dft", "run_in": "r²SCANh", "as_run": ["The DFT code strained the relaxed crystal in r²SCANh. Its stresses are corrected for a coarse k-mesh by runs of r²SCAN."], "in_general": "The crystal is strained slightly along each independent direction, in the hybrid that relaxed it and its own magnetic order. Each cell's atoms are relaxed on a coarse k-mesh, and r²SCAN's change of stress on a fine one corrects for that, except in a magnetic or correlated insulator, or where a strain nearly closes r²SCAN's gap. The moduli are Hill's means at 0 K. The DFT code relaxes the crystal and each strained cell's atoms, and gives the stresses. Our own scripts combine them and fit the constants."}, "notes": ["The DFT code strained the relaxed crystal in r²SCANh. Its stresses are corrected for a coarse k-mesh by runs of r²SCAN."], "values": {"bulk_modulus_in_GPa": 241, "shear_modulus_in_GPa": 192, "Young's_modulus_in_GPa": 454}, "structure": {"cell": {"a": 4.962, "b": 5.729, "c": 4.662}, "sites": [["Be", "4a", 0.0829, 0.1252, 0], ["Si", "4a", 0.0853, 0.6251, -0.0004], ["N", "4a", 0.0847, 0.1282, 0.3796], ["N", "4a", 0.079, 0.622, 0.374]], "relaxed_in": "r²SCANh", "starting_structure": "a measured one from the Crystallography Open Database"}, "notes_on_the_results": {"notes": ["Elastic constants in GPa (atoms relaxed under strains of about 1%, x along a and y in the plane of a and b): C₁₁ = 538, C₁₂ = 128, C₁₃ = 81.8, C₂₂ = 499, C₂₃ = 80.7, C₃₃ = 552, C₄₄ = 171, C₅₅ = 163, C₆₆ = 199.", "A polycrystal, by Hill's mean: bulk modulus 241 GPa, shear modulus 192 GPa, Young's modulus 454 GPa, Poisson's ratio 0.19.", "Held at r²SCANh's lattice and not its own, and with its atoms relaxed, r²SCAN gives a bulk modulus of 242 GPa and a shear modulus of 189 GPa."]}, "run_times": {"this_calculation": ["r²SCAN relaxation in a fixed cell for the elastic constants, 7 runs (16 atoms, 150 k-points): from 7 s to 16 s (both of those: 4 steps) on 16 vCPUs, summing to 80 s.", "r²SCANh relaxation in a fixed cell for the elastic constants, 6 runs (16 atoms, 36 k-points, 3 steps): 9 to 11 s each on 16 vCPUs (AMD EPYC), summing to 60 s.", "r²SCAN single point for the elastic constants, 12 runs (16 atoms): from 5 s (36 k-points) to 18 s (150 k-points) on 4 vCPUs (AMD EPYC), summing to 1.9 min.", "Together these used 45 vCPU-minutes."]}}